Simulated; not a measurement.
{"material": "amorphous SiO₂/largely crystalline HfO₂ with an oxide layer of 75% Tb and 25% Ca", "family": "dipole layers between amorphous silica and largely crystalline hafnia", "design": {"dopant": "Tb", "codopant": "Ca", "share": 25}, "added_cations_1e14_per_cm2": {"Ca": 1.81, "Tb": 5.44}, "method": "Learned potentials made this structure. NEP89 quenched the two films, and PET-MAD relaxed them, and then, with every mass set to 25 u, melted the middle of the stack at 5000 K, held it at 3200 K for 4.5 ps, cooled it to 1400 K in 9 ps and then to 100 K, and relaxed it. r²SCAN in our DFT code at 500 eV (PAW, Γ point, dipole correction) then relaxed it for up to 12 steps, towards 0.12 eV/Å. Atoms tagged 0 stayed where the potentials put them, and those tagged 2 moved as one body. The undoped stacks' and crystalline oxides' values were calculated beforehand in our DFT code, with the same PAW files. A threshold shift is the vacuum step of a blank, which is the same stack with a layer of HfO₂, less this stack's. The learned potential is poor for open 4f shells, so it melted Y in place of Tb, and only the DFT relaxation tells the two apart. There Tb is trivalent, with its 4f electrons held in the core, so their levels are left out of the gap.", "check_against_measurements": "This method missed its check: for six elements, differences between mean shifts were 0.32 V off, where 0.25 was allowed and predicting no change gives 0.44. That supports a large change's direction, and not its size. The other quantities are unchecked. No measured shift was compared for Ca. No measured shift was compared for Tb.", "limits": "There is no silicon channel, gate metal or fixed charge, and the layer was put at the interface by hand. The potentials have no explicit long-range electrostatics. PET-MAD's energies favour large dipoles more than r²SCAN's do, so it probably exaggerates differences between layers. The slab's free faces can set its gap. The melt's height is fixed by an assumed volume for each oxide, which the added thickness mostly repeats.", "note": "This is one small glass. Its step scatters from glass to glass by 0.6 to 1.2 V, depending on the layer, so only the mean of many is a prediction. A state's shares are as our DFT code divides it among the atoms, and another division would give other shares.", "caution": "Some of these results are doubtful; see the notes after them.", "zero_of_the_shifts": "The blank only adds HfO₂ to HfO₂, which should shift nothing, yet its vacuum step lies 0.26 ± 0.05 V from that of the stack with no layer, for an unknown cause. So the zero of these shifts is unsure by about that much, and those from the blank were mostly more negative than the measured ones.", "threshold_shift_of_all_cells_V": {"mean": -0.544, "standard_error": 0.074, "cells": 127, "mean_from_the_stack_with_no_layer": -0.282}, "r2SCAN": {"vacuum_step_hafnia_less_silica_eV": -1.922, "slab_gap_eV": 3.291, "highest_filled_state_shares": {"O": 0.94, "Si": 0.04, "Hf": 0.0, "Tb": 0.0, "Ca": 0.03}, "lowest_empty_state_shares": {"O": 0.4, "Si": 0.0, "Hf": 0.6, "Tb": 0.0, "Ca": 0.0}, "threshold_shift_V": 0.278, "largest_force_left_eV_per_angstrom": 0.101, "dopants": {"Ca": {"effective_coordination_number": 3.81, "oxygen_bond_angstrom": 2.303, "share_of_its_oxygens_on_Si": 0.75, "share_of_its_oxygens_on_Hf": 0.38}, "Tb": {"effective_coordination_number": 5.46, "oxygen_bond_angstrom": 2.275, "share_of_its_oxygens_on_Si": 0.63, "share_of_its_oxygens_on_Hf": 0.57}}, "Si_O_Si_bridges": 36, "oxygens_on_one_Si": 24, "O_O_bonds": 0}, "structure_from_the_learned_potentials": {"cell_angstrom": [10.5, 10.5, 29.0], "elements": "O O O O O O Si Si Si O O O Si O Si Si Si Si O O O O O Si O O O Si O O Si O O O Si O O O Si O O Si O O O O O Si Si O Si O O O O O Si O O Si O Si O Si Si Si O O Si O O O O Hf Hf O Hf Hf O O Hf O O O Hf O O O O O O O Hf O Hf O O O O O Hf Hf O O O Hf Hf Hf O Hf O Hf O O O Hf O Hf O O O O O Hf O O O O O Hf O O Hf O Hf O O O Hf O O Hf Hf O Tb Ca O O Tb Tb O O Tb O O O O Tb O O O Ca Tb", "tags": "1100110000001101000110000111010110110110110000010000101110000101010101111222211212222121212221212122212221121111211212122121111222121111111122121111111111111111111", "positions_angstrom": [[9.333, 9.992, 13.119], [2.425, 5.551, 10.356], [2.245, 6.961, 5.919], [9.739, 0.756, 5.132], [3.834, 10.47, 9.768], [6.384, 10.311, 10.526], [4.377, 3.445, 6.7], [8.325, 4.834, 6.48], [2.793, 5.748, 6.847], [3.972, 4.904, 6.068], [1.731, 2.239, 8.77], [9.006, 8.667, 5.46], [2.823, 0.594, 12.971], [4.036, 0.334, 14.06], [6.05, 4.673, 8.708], [9.905, 3.908, 12.727], [5.438, 9.182, 6.536], [8.047, 7.608, 6.257], [8.058, 1.578, 6.903], [7.23, 7.644, 12.843], [3.444, 7.883, 10.378], [2.16, 9.079, 7.669], [0.265, 2.458, 6.709], [9.608, 6.411, 8.491], [4.755, 3.789, 8.26], [3.178, 9.134, 18.105], [6.387, 1.455, 13.264], [2.803, 9.388, 10.377], [3.973, 8.956, 5.861], [1.559, 4.52, 16.227], [6.451, 1.424, 6.78], [6.959, 4.003, 9.845], [5.739, 1.484, 15.91], [10.213, 9.863, 7.339], [0.092, 10.154, 14.135], [9.12, 2.636, 12.152], [1.187, 9.284, 5.262], [5.228, 5.877, 9.638], [6.039, 6.609, 13.453], [9.506, 5.06, 7.593], [10.026, 5.928, 10.012], [3.7, 8.15, 16.898], [5.422, 9.258, 8.179], [1.712, 4.614, 7.319], [3.032, 2.526, 6.586], [6.487, 8.022, 6.13], [5.645, 2.652, 6.068], [3.683, 6.411, 9.692], [9.346, 2.083, 6.043], [3.34, 6.514, 8.159], [2.411, 8.58, 6.133], [6.914, 4.845, 7.327], [6.128, 5.084, 12.963], [8.411, 7.38, 7.866], [1.199, 9.467, 9.83], [8.88, 5.156, 12.73], [0.896, 5.688, 10.939], [0.404, 7.352, 8.262], [8.251, 6.157, 5.543], [1.647, 2.975, 7.341], [6.047, 0.08, 5.977], [5.607, 0.702, 14.503], [5.942, 1.275, 8.313], [0.178, 4.764, 15.483], [10.173, 9.781, 5.718], [5.43, 10.494, 9.249], [8.738, 3.546, 5.559], [2.943, 1.798, 11.996], [0.667, 8.96, 8.283], [6.312, 6.644, 15.101], [2.706, 9.626, 12.059], [1.327, 0.615, 13.687], [6.494, 9.78, 14.624], [2.03, 4.447, 22.336], [9.027, 4.441, 22.342], [0.278, 0.306, 22.044], [0.283, 7.031, 23.437], [7.22, 8.138, 19.621], [5.497, 9.384, 19.974], [7.281, 5.556, 22.057], [6.973, 8.188, 16.088], [7.281, 0.307, 22.051], [5.532, 5.887, 23.868], [0.262, 3.027, 21.853], [3.779, 1.778, 23.437], [7.512, 9.409, 17.936], [2.028, 0.638, 23.854], [3.995, 6.797, 17.808], [5.527, 3.075, 23.821], [1.998, 9.426, 20.246], [2.038, 8.331, 23.8], [3.797, 8.28, 21.848], [0.274, 1.779, 23.436], [7.048, 6.86, 17.87], [3.788, 7.033, 23.436], [0.298, 1.38, 18.245], [9.034, 8.328, 23.814], [5.623, 4.214, 20.229], [2.034, 5.891, 23.86], [2.022, 3.077, 23.803], [5.533, 9.692, 22.332], [9.058, 5.354, 18.332], [9.03, 0.633, 23.862], [3.783, 0.307, 22.042], [5.538, 8.329, 23.812], [7.322, 2.8, 19.738], [9.102, 0.26, 18.539], [5.533, 4.442, 22.345], [2.027, 6.922, 19.753], [1.944, 0.27, 18.684], [0.159, 4.199, 18.458], [3.797, 2.757, 19.718], [5.525, 0.632, 23.86], [9.022, 1.613, 20.059], [0.139, 6.783, 17.79], [7.277, 1.779, 23.444], [4.037, 4.15, 18.222], [9.029, 9.692, 22.335], [9.0, 9.43, 20.127], [9.036, 5.885, 23.866], [3.787, 3.028, 21.855], [2.518, 7.941, 15.831], [3.785, 5.555, 22.052], [0.257, 7.941, 19.686], [7.209, 4.224, 18.134], [5.488, 6.874, 19.974], [5.607, 1.725, 19.712], [9.021, 3.076, 23.82], [7.275, 3.026, 21.859], [2.031, 9.696, 22.328], [10.329, 10.23, 15.743], [0.28, 5.553, 22.051], [3.742, 8.028, 19.817], [2.02, 1.617, 20.148], [0.301, 2.799, 19.823], [8.906, 4.208, 20.171], [8.964, 6.905, 19.74], [0.686, 8.612, 14.108], [0.263, 8.169, 16.185], [2.101, 4.096, 20.168], [0.277, 8.278, 21.851], [7.286, 7.032, 23.443], [5.566, 5.428, 18.583], [7.287, 8.277, 21.854], [9.414, 7.2, 13.343], [7.537, 3.01, 16.166], [4.563, 7.231, 13.225], [5.076, 8.903, 16.579], [2.539, 7.641, 13.373], [7.068, 3.533, 11.898], [0.007, 3.714, 14.223], [8.874, 7.963, 15.551], [5.584, 0.406, 17.92], [3.551, 1.321, 18.161], [0.27, 6.317, 14.923], [0.648, 4.224, 11.655], [0.889, 6.837, 12.079], [7.244, 9.934, 12.471], [7.649, 1.578, 17.937], [9.237, 4.643, 16.323], [0.291, 9.301, 18.135], [1.16, 2.091, 10.751], [2.075, 5.252, 18.148]]}, "structure_after_r2SCAN": {"cell_angstrom": [10.5, 10.5, 29.0], "elements": "O O O O O O Si Si Si O O O Si O Si Si Si Si O O O O O Si O O O Si O O Si O O O Si O O O Si O O Si O O O O O Si Si O Si O O O O O Si O O Si O Si O Si Si Si O O Si O O O O Hf Hf O Hf Hf O O Hf O O O Hf O O O O O O O Hf O Hf O O O O O Hf Hf O O O Hf Hf Hf O Hf O Hf O O O Hf O Hf O O O O O Hf O O O O O Hf O O Hf O Hf O O O Hf O O Hf Hf O Tb Ca O O Tb Tb O O Tb O O O O Tb O O O Ca Tb", "tags": "1100110000001101000110000111010110110110110000010000101110000101010101111222211212222121212221212122212221121111211212122121111222121111111122121111111111111111111", "positions_angstrom": [[9.19, 10.166, 12.706], [2.381, 5.58, 10.35], [2.245, 6.961, 5.919], [9.739, 0.756, 5.132], [3.743, 10.494, 9.632], [6.244, 10.305, 10.485], [4.377, 3.445, 6.7], [8.325, 4.834, 6.48], [2.793, 5.748, 6.847], [3.972, 4.904, 6.068], [1.731, 2.239, 8.77], [9.006, 8.667, 5.46], [2.789, 0.777, 12.698], [3.866, 0.617, 13.93], [6.05, 4.673, 8.708], [9.761, 4.124, 12.677], [5.438, 9.182, 6.536], [8.047, 7.608, 6.257], [8.058, 1.578, 6.903], [6.978, 7.756, 13.062], [3.426, 7.908, 10.361], [2.16, 9.079, 7.669], [0.265, 2.458, 6.709], [9.608, 6.411, 8.491], [4.755, 3.789, 8.26], [2.9, 9.778, 17.793], [6.174, 1.716, 12.959], [2.772, 9.408, 10.306], [3.973, 8.956, 5.861], [1.34, 4.938, 16.101], [6.451, 1.424, 6.78], [6.967, 4.037, 9.849], [5.518, 2.048, 15.582], [10.213, 9.863, 7.339], [-0.044, 10.473, 13.684], [8.952, 2.82, 12.221], [1.187, 9.284, 5.262], [5.201, 5.86, 9.678], [5.881, 6.656, 13.722], [9.506, 5.06, 7.593], [9.977, 5.935, 9.999], [3.48, 8.751, 16.66], [5.422, 9.258, 8.179], [1.712, 4.614, 7.319], [3.032, 2.526, 6.586], [6.487, 8.022, 6.13], [5.645, 2.652, 6.068], [3.661, 6.422, 9.696], [9.346, 2.083, 6.043], [3.34, 6.514, 8.159], [2.411, 8.58, 6.133], [6.914, 4.845, 7.327], [6.269, 5.073, 13.588], [8.411, 7.38, 7.866], [1.157, 9.454, 9.821], [8.773, 5.394, 12.531], [0.853, 5.751, 10.911], [0.404, 7.352, 8.262], [8.251, 6.157, 5.543], [1.647, 2.975, 7.341], [6.047, 0.08, 5.977], [5.422, 1.117, 14.283], [5.942, 1.275, 8.313], [-0.031, 5.201, 15.358], [10.173, 9.781, 5.718], [5.341, 10.519, 9.194], [8.738, 3.546, 5.559], [3.059, 1.934, 11.7], [0.667, 8.96, 8.283], [5.976, 6.962, 15.354], [2.743, 9.719, 11.971], [1.163, 0.913, 13.108], [6.346, 10.234, 14.518], [1.746, 5.118, 22.042], [8.743, 5.112, 22.048], [-0.006, 0.977, 21.75], [-0.001, 7.702, 23.144], [6.989, 8.785, 19.385], [5.234, 10.049, 19.674], [6.997, 6.227, 21.763], [6.802, 8.689, 15.93], [6.997, 0.978, 21.757], [5.248, 6.558, 23.574], [-0.022, 3.698, 21.559], [3.495, 2.449, 23.143], [7.285, 10.0, 17.631], [1.744, 1.309, 23.56], [3.736, 7.437, 17.621], [5.242, 3.746, 23.528], [1.712, 10.124, 19.936], [1.754, 9.002, 23.506], [3.513, 8.951, 21.555], [-0.01, 2.45, 23.142], [6.903, 7.468, 17.736], [3.504, 7.704, 23.143], [0.006, 2.037, 17.935], [8.75, 8.999, 23.52], [5.341, 4.868, 19.946], [1.75, 6.562, 23.566], [1.737, 3.748, 23.509], [5.249, 10.363, 22.039], [8.766, 6.024, 18.105], [8.746, 1.304, 23.568], [3.498, 0.978, 21.748], [5.254, 9.0, 23.518], [7.037, 3.45, 19.431], [8.807, 0.941, 18.247], [5.248, 5.113, 22.051], [1.774, 7.612, 19.531], [1.669, 0.934, 18.344], [-0.115, 4.896, 18.269], [3.53, 3.398, 19.418], [5.24, 1.303, 23.566], [8.75, 2.287, 19.775], [-0.086, 7.419, 17.555], [6.993, 2.45, 23.15], [3.793, 4.785, 17.935], [8.745, 10.363, 22.041], [8.719, 10.12, 19.844], [8.752, 6.556, 23.572], [3.503, 3.699, 21.562], [2.326, 8.427, 15.594], [3.501, 6.226, 21.758], [0.021, 8.625, 19.398], [6.917, 4.871, 17.844], [5.232, 7.532, 19.722], [5.322, 2.374, 19.448], [8.736, 3.747, 23.526], [6.991, 3.696, 21.565], [1.747, 10.367, 22.035], [10.206, 10.7, 15.273], [-0.005, 6.224, 21.757], [3.502, 8.692, 19.538], [1.743, 2.277, 19.82], [0.029, 3.433, 19.534], [8.566, 4.886, 19.892], [8.754, 7.585, 19.523], [0.541, 8.942, 13.801], [0.068, 8.724, 15.915], [1.849, 4.75, 19.892], [-0.007, 8.949, 21.558], [7.001, 7.703, 23.15], [5.304, 6.076, 18.319], [7.003, 8.948, 21.56], [9.28, 7.467, 13.15], [7.001, 3.962, 15.708], [4.38, 6.994, 13.238], [4.884, 9.446, 16.373], [2.392, 7.729, 13.32], [6.945, 3.697, 11.945], [-0.203, 4.053, 14.196], [8.687, 8.402, 15.326], [5.333, 1.031, 17.645], [3.296, 1.964, 17.859], [0.162, 6.723, 14.722], [0.573, 4.315, 11.666], [0.807, 6.955, 11.978], [7.056, 10.085, 12.393], [7.334, 2.214, 17.672], [8.989, 5.253, 16.117], [0.015, 9.952, 17.793], [1.115, 2.242, 10.737], [1.825, 5.914, 17.934]]}, "notes_on_the_results": {"known_limit": "Where our DFT code holds a lanthanide's 4f shell in the core, it uses pslibrary's PAW files with an added f projector. That projector was set by agreement with VASP, so a repeat in VASP isn't wholly independent. "}, "run_times": ["melt and quench of 2 cells with the learned potential PET-MAD, 64 runs (163 atoms): 2,043 to 5,479 s each on 4 vCPUs (AMD EPYC, Intel Xeon).", "r²SCAN relaxation in our DFT code, 127 runs (163 atoms): 131 to 1,026 s each on 16 vCPUs (AMD EPYC, Intel Xeon).", "HSE06 single point in our DFT code, 4 runs (163 atoms): 568 to 912 s each on 16 vCPUs (AMD EPYC, Intel Xeon)."]}